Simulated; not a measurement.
{"formula": "Mg6NiCoO8", "space_group": "P4/mmm", "property": "orbital make-up of the electronic states", "method": {"name": "r²SCAN+U (U = 2.4 eV on Ni and 2.3 eV on Co), with Löwdin's projections of the states", "program": "our DFT code", "known_error": "In our tests on eleven compounds of Cr to Ni, VASP's U, which acts on other orbitals than our DFT code's, gave the d states 1 to 9 points more of the valence edge, in one made the lowest empty state another band's, and moved the d states' centre up by up to 0.4 eV and the anion's p down by up to 0.6 in the five where those were compared, while another choice of orbitals often changes a share by 10 to 60% of itself."}, "notes": ["Our DFT code projects the states on free atoms' orbitals, made orthogonal by Löwdin's method, and our own script averages over energy, so counts and shares are approximate.", "A shell's centre is the mean energy of the middle 80% of its filled states, over all its element's atoms, and its marks are the means around their 10% and 90% points. Its count includes its share of the bonds, so a formally empty shell has one too.", "What a shell has below the lowest energy that is counted, as in the 2s bands of N, O and F, is left out, so its count can be short.", "Energies are from the valence-band top, and states are counted down to −12 eV. A shell may have gaps between its marks, so its centre is a mean and needn't be a level. Weight in a distant band can pull a mark far out, and the centre too.", "The U lowers the filled states of the shell that it acts on and raises the empty ones, so these figures depend on its size.", "The shares of the highest filled and the lowest empty state are means over any states that are degenerate with them. Those within 0.3 eV can differ, since a flatter band nearby can outweigh that state.", "The rest of the states lies in shells that aren't named, such as most elements' outer s, or in no orbital, as between the atoms. Most metals' empty p shells aren't projected on, so their neighbours' counts and shares take in part of that weight.", "The remaining notes are on the crystal's structure and ground state.", "In our tests on oxides, the gap in r²SCAN with a U missed measured ones by 0.5 eV on average, and was about as often too wide as too narrow.", "r²SCAN+U can choose the wrong magnetic order, or give one to a crystal that really has none."], "caution": "The crystal's structure or ground state is in some doubt; see the notes after the results.", "structure": {"cell": {"a": 4.21, "c": 8.411}, "sites": [["Mg", "1a", 0, 0, 0], ["Mg", "1c", 0.5, 0.5, 0], ["Mg", "4i", 0, 0.5, 0.2516], ["Ni", "1b", 0, 0, 0.5], ["Co", "1d", 0.5, 0.5, 0.5], ["O", "2e", 0, 0.5, 0.5], ["O", "2f", 0, 0.5, 0], ["O", "2g", 0, 0, 0.2504], ["O", "2h", 0.5, 0.5, 0.2474]], "relaxed_in": "r²SCAN+U (U = 2.4 eV on Ni and 2.3 eV on Co)", "starting_structure": "a calculated one from the Materials Project"}, "values": {"filled_shells": {"Ni 3d": {"electrons_per_atom": 8.2, "centre_eV": -3.06, "lower_mark_eV": -5.6, "upper_mark_eV": -1.3}, "Co 3d": {"electrons_per_atom": 7.2, "centre_eV": -2.48, "lower_mark_eV": -5.3, "upper_mark_eV": -0.2}, "O 2p": {"electrons_per_atom": 5.5, "centre_eV": -3.01, "lower_mark_eV": -5.3, "upper_mark_eV": -1.3}}, "shares_within_0.3_eV_of_the_valence_band_top_percent": {"Co 3d": 64, "O 2p": 32, "Ni 3d": 2, "the rest": 2}, "shares_within_0.3_eV_of_the_conduction_band_bottom_percent": {"Co 3d": 51, "Ni 3d": 38, "O 2p": 7, "the rest": 4}, "shares_of_the_highest_filled_state_percent": {"Co 3d": 65, "O 2p": 33, "Ni 3d": 1, "the rest": 1}, "shares_of_the_lowest_empty_state_percent": {"Co 3d": 82, "Ni 3d": 12, "O 2p": 3, "the rest": 2}}, "ground_state": {"method": "r²SCAN+U", "program": "our DFT code", "energy_above_hull_meV_per_atom": 5, "magnetic_order": "antiferromagnetic"}, "notes_on_the_results": {"notes": ["The remaining notes are on the crystal's structure and ground state.", "Another structure of this formula, one from the Materials Project in space group P4/mmm too but with its atoms arranged differently, lies 5 meV per atom below the crystal.", "The electrons with a U may settle in several states, and this is the lowest that a search found in this cell."]}, "run_times": {"this_property": ["Our DFT code, r²SCAN+U single point with density of states (32 atoms, 75 k-points, 700-point k-mesh for the density of states, spin-polarised): 2.9 min on 16 vCPUs (AMD EPYC)."]}}